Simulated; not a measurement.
{"formula": "Sr2Pt4AuGe3", "space_group": "P-4m2", "property": "Bader charges", "method": {"name": "r²SCAN, with Bader's analysis of the density", "program": "our DFT code", "known_error": "In our tests on over 100 crystals, our DFT code's and VASP's mean charges of an element differed by 0.01 e in the median, and by about 0.3 e at most, in perchlorates, where our DFT code's match a calculation with all the electrons."}, "notes": ["Sites are numbered by element in the order of the structure's list, and are given only where an element's atoms differ by 0.05 e or more.", "A Bader charge is not an oxidation state: in a salt it's usually smaller, and in an alloy it also counts how the atoms share the space.", "Our own script averages the atoms' charges, and gives any maximum of the density on a bond between two like atoms of a non-metal or metalloid to those atoms.", "Electrons between the atoms, as in an electride, count as an atom's unless the density has a maximum there.", "The values leave out spin–orbit coupling."], "structure": {"cell": {"a": 4.453, "c": 10.181}, "sites": [["Sr", "2g", 0, 0.5, 0.2544], ["Pt", "1a", 0, 0, 0], ["Pt", "1b", 0.5, 0.5, 0], ["Pt", "2g", 0, 0.5, 0.6437], ["Au", "1c", 0.5, 0.5, 0.5], ["Ge", "1d", 0, 0, 0.5], ["Ge", "2g", 0, 0.5, 0.8814]], "relaxed_in": "r²SCAN", "starting_structure": "a calculated one from the Alexandria database"}, "values": {"mean_charges_e": {"Sr": 1.46, "Pt": -0.9, "Au": -0.4, "Ge": 0.36}, "charges_of_unlike_sites_e": {"Pt1": -0.86, "Pt2": -0.86, "Pt3": -0.94, "Ge1": 0.21, "Ge2": 0.44}, "mean_basin_volumes_Å3": {"Sr": 17.7, "Pt": 24.0, "Au": 21.4, "Ge": 16.4}}, "ground_state": {"method": "r²SCAN", "program": "our DFT code", "energy_above_hull_meV_per_atom": 48, "magnetic_order": "none"}, "run_times": {"this_property": ["Our DFT code, r²SCAN single point with Bader charges (10 atoms, 432 k-points): 39 s on 4 vCPUs (AMD EPYC)."]}}